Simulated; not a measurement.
{"formula": "FeIrPt2", "space_group": "Cmmm", "property": "Bader charges", "method": {"name": "r²SCAN, with Bader's analysis of the density", "program": "our DFT code", "known_error": "In our tests on over 100 crystals, our DFT code's and VASP's mean charges of an element differed by 0.01 e in the median, and by about 0.3 e at most, in perchlorates, where our DFT code's match a calculation with all the electrons."}, "notes": ["A Bader charge is not an oxidation state: in a salt it's usually smaller, and in an alloy it also counts how the atoms share the space.", "Our own script averages the atoms' charges, and gives any maximum of the density on a bond between two like atoms of a non-metal or metalloid to those atoms.", "Electrons between the atoms, as in an electride, count as an atom's unless the density has a maximum there.", "The values leave out spin–orbit coupling.", "The remaining notes are on the crystal's structure and ground state.", "r²SCAN puts the magnetic metals Cr, Fe and Co too low in energy beside many of their compounds, so one that has been made can seem unstable, most of all where that element is among its competing phases.", "r²SCAN can give a metal moments that are too large, or that the real one lacks, and can choose the wrong order."], "values": {"mean_charges_e": {"Fe": 0.89, "Ir": -0.1, "Pt": -0.4}, "mean_basin_volumes_Å3": {"Fe": 9.9, "Ir": 15.3, "Pt": 16.2}}, "structure": {"cell": {"a": 5.424, "b": 7.797, "c": 2.725}, "sites": [["Fe", "2a", 0, 0, 0], ["Ir", "2b", 0.5, 0, 0], ["Pt", "4f", 0.25, 0.25, 0.5]], "relaxed_in": "r²SCAN", "starting_structure": "a calculated one from the Alexandria database"}, "ground_state": {"method": "r²SCAN", "program": "our DFT code", "energy_above_hull_meV_per_atom": 70, "magnetic_order": "ferromagnetic"}, "run_times": {"this_property": ["Our DFT code, r²SCAN single point with Bader charges (4 atoms, 3,456 k-points, spin-polarised): 43 s on 16 vCPUs (AMD EPYC)."]}}